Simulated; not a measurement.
{"formula": "C13H11ClF3NO2", "space_group": "P-1", "property": "electric field gradients and quadrupole couplings", "method": {"name": "r²SCAN+rVV10", "program": "dft", "known_error": "In our tests on 74 crystals, 83 quadrupole couplings of various elements lay typically 10% from the measured ones, and within 25% four times in five, though small ones can be far off."}, "notes": ["The gradients are for atoms at rest. Vzz is the tensor's principal value of largest size. A coupling is the size of eQVzz/h, for the isotope's tabulated quadrupole moment Q (Stone, IAEA, INDC(NDS)-0833, 2021). A site's number counts its element's sites in the structure's order.", "Our tests had no ²H, and no ¹⁴N in a molecule. Where water or a CH₃, NH₃ or NH₄ group turns, a measured coupling is an average, and can be far smaller.", "The remaining notes are on the crystal's structure and ground state.", "In a crystal of molecules, the gap in r²SCAN+rVV10 was typically 35 to 45% narrower than by G₀W₀ in our tests."], "caution": "Some of these results are doubtful; see the notes after them.", "structure": {"cell": {"a": 8.114, "b": 9.148, "c": 9.295, "alpha": 63.65, "beta": 79.99, "gamma": 89.07}, "sites": [["C", "2i", 0.0502, 0.273, 0.2139], ["C", "2i", 0.1016, 0.6296, 0.8112], ["C", "2i", 0.2016, 0.804, 0.0636], ["C", "2i", 0.2059, 0.0955, 0.8537], ["C", "2i", 0.2168, 0.6782, 0.359], ["C", "2i", 0.2194, 0.9292, 0.8948], ["C", "2i", 0.2243, 0.2123, 0.6925], ["C", "2i", 0.2491, 0.8161, 0.1891], ["C", "2i", 0.2464, 0.885, 0.7663], ["C", "2i", 0.262, 0.1666, 0.5671], ["C", "2i", 0.2724, 1.0023, 0.6044], ["C", "2i", 0.4093, 0.6513, 0.8088], ["C", "2i", 0.4319, 0.4812, 0.8299], ["H", "2i", 0.0323, 0.1721, 0.337], ["H", "2i", 0.075, 0.2196, 0.129], ["H", "2i", 0.1576, 0.353, 0.1952], ["H", "2i", 0.1426, 0.6858, 0.093], ["H", "2i", 0.1778, 0.1331, 0.9498], ["H", "2i", 0.2078, 0.3389, 0.6656], ["H", "2i", 0.2811, 0.2572, 0.4406], ["H", "2i", 0.2999, 0.9645, 0.508], ["H", "2i", 0.3557, 0.3909, 0.9426], ["H", "2i", 0.3954, 0.4659, 0.7298], ["H", "2i", 0.4359, 0.5393, 0.168], ["O", "2i", 0.0976, 0.4863, 0.84], ["O", "2i", 0.4731, 0.2601, 0.2036], ["N", "2i", 0.25, 0.715, 0.7999], ["Cl", "2i", 0.3495, 0.9832, 0.1834], ["F", "2i", 0.1134, 0.7198, 0.4633], ["F", "2i", 0.1468, 0.543, 0.366], ["F", "2i", 0.3589, 0.6363, 0.4209]], "relaxed_in": "r²SCAN+rVV10", "starting_structure": "a measured one from the Crystallography Open Database"}, "values": {"sites": {"C1": {"Vzz_1e21_V_per_m2": 1.02, "asymmetry": 0.56}, "C2": {"Vzz_1e21_V_per_m2": 3.82, "asymmetry": 0.83}, "C3": {"Vzz_1e21_V_per_m2": 2.88, "asymmetry": 0.28}, "C4": {"Vzz_1e21_V_per_m2": 2.97, "asymmetry": 0.24}, "C5": {"Vzz_1e21_V_per_m2": -3.86, "asymmetry": 0.03}, "C6": {"Vzz_1e21_V_per_m2": 2.09, "asymmetry": 0.58}, "C7": {"Vzz_1e21_V_per_m2": 3.16, "asymmetry": 0.06}, "C8": {"Vzz_1e21_V_per_m2": 2.81, "asymmetry": 0.52}, "C9": {"Vzz_1e21_V_per_m2": -2.76, "asymmetry": 0.52}, "C10": {"Vzz_1e21_V_per_m2": 3.33, "asymmetry": 0.06}, "C11": {"Vzz_1e21_V_per_m2": 2.85, "asymmetry": 0.21}, "C12": {"Vzz_1e21_V_per_m2": 3.84, "asymmetry": 0.83}, "C13": {"Vzz_1e21_V_per_m2": 1.27, "asymmetry": 0.3}, "H1": {"Vzz_1e21_V_per_m2": 2.8, "asymmetry": 0.03, "isotope": "2H", "quadrupole_coupling_size_MHz": 0.193, "highest_NQR_line_MHz": 0.147}, "H2": {"Vzz_1e21_V_per_m2": 2.86, "asymmetry": 0.04, "isotope": "2H", "quadrupole_coupling_size_MHz": 0.198, "highest_NQR_line_MHz": 0.15}, "H3": {"Vzz_1e21_V_per_m2": 2.84, "asymmetry": 0.02, "isotope": "2H", "quadrupole_coupling_size_MHz": 0.196, "highest_NQR_line_MHz": 0.148}, "H4": {"Vzz_1e21_V_per_m2": 2.67, "asymmetry": 0.09, "isotope": "2H", "quadrupole_coupling_size_MHz": 0.185, "highest_NQR_line_MHz": 0.143}, "H5": {"Vzz_1e21_V_per_m2": 2.94, "asymmetry": 0.06, "isotope": "2H", "quadrupole_coupling_size_MHz": 0.203, "highest_NQR_line_MHz": 0.156}, "H6": {"Vzz_1e21_V_per_m2": 2.88, "asymmetry": 0.05, "isotope": "2H", "quadrupole_coupling_size_MHz": 0.199, "highest_NQR_line_MHz": 0.151}, "H7": {"Vzz_1e21_V_per_m2": 2.88, "asymmetry": 0.04, "isotope": "2H", "quadrupole_coupling_size_MHz": 0.199, "highest_NQR_line_MHz": 0.152}, "H8": {"Vzz_1e21_V_per_m2": 2.83, "asymmetry": 0.06, "isotope": "2H", "quadrupole_coupling_size_MHz": 0.195, "highest_NQR_line_MHz": 0.15}, "H9": {"Vzz_1e21_V_per_m2": 2.82, "asymmetry": 0.05, "isotope": "2H", "quadrupole_coupling_size_MHz": 0.195, "highest_NQR_line_MHz": 0.149}, "H10": {"Vzz_1e21_V_per_m2": 2.83, "asymmetry": 0.04, "isotope": "2H", "quadrupole_coupling_size_MHz": 0.196, "highest_NQR_line_MHz": 0.149}, "H11": {"Vzz_1e21_V_per_m2": 2.84, "asymmetry": 0.03, "isotope": "2H", "quadrupole_coupling_size_MHz": 0.196, "highest_NQR_line_MHz": 0.149}, "O1": {"Vzz_1e21_V_per_m2": -16.2, "asymmetry": 0.02, "isotope": "17O", "quadrupole_coupling_size_MHz": 10.0, "highest_NQR_line_MHz": 3.01}, "O2": {"Vzz_1e21_V_per_m2": -16.5, "asymmetry": 0.06, "isotope": "17O", "quadrupole_coupling_size_MHz": 10.2, "highest_NQR_line_MHz": 3.07}, "N": {"Vzz_1e21_V_per_m2": -7.76, "asymmetry": 0.08, "isotope": "14N", "quadrupole_coupling_size_MHz": 3.84, "highest_NQR_line_MHz": 2.96}, "Cl": {"Vzz_1e21_V_per_m2": 36.6, "asymmetry": 0.14, "Vzz_axis": "towards a neighbouring C", "isotope": "35Cl", "quadrupole_coupling_size_MHz": 72.3, "highest_NQR_line_MHz": 36.3}, "F1": {"Vzz_1e21_V_per_m2": 27.4, "asymmetry": 0.04}, "F2": {"Vzz_1e21_V_per_m2": 27.4, "asymmetry": 0.03}, "F3": {"Vzz_1e21_V_per_m2": 27.4, "asymmetry": 0.03}}}, "ground_state": {"method": "r²SCAN+rVV10", "program": "dft", "energy_above_hull_meV_per_atom": 291, "magnetic_order": "none"}, "notes_on_the_results": {"notes": ["By Löwdin's projections, Cl's p orbital along the axis of Vzz holds 1.24 electrons, and the two across it 1.92 each on average. These counts move charge from anions to cations, so they compare only between sites with like neighbours, and to about 0.03 electron. In our tests such counts followed large changes of a gradient, but not always those of about 10%.", "Where the asymmetry is near 1, Vzz's sign and axis say little.", "The remaining notes are on the crystal's structure and ground state.", "Its volume ends 9% smaller than in the measured structure from which it began. The calculation leaves out thermal and zero-point expansion."]}, "run_times": {"this_property": ["r²SCAN+rVV10 single point with electric field gradients (62 atoms, 64 k-points): 44 s on 16 vCPUs (Intel Xeon).", "r²SCAN+rVV10 single point (62 atoms, 64 k-points): 48 s on 16 vCPUs (Intel Xeon).", "Together these used 25 vCPU-minutes."]}}